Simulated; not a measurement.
{"formula": "Rb3SeF7", "space_group": "P4/mbm", "property": "relaxed structure and formation energy", "method": {"name": "r²SCAN", "program": "dft", "known_error": "On oxides and halides in our tests, it missed measured formation enthalpies by 0.07 eV per atom and volumes by 1% on average. Its competing phases and elements may have used any of our builds. Put on one zero, their energies agreed within 0.13 meV per atom in nine of ten, but about one magnetic run in fifty ended in another state."}, "notes": ["A learned potential took the relaxation's first steps, and DFT finished it. No distortion of lower symmetry was looked for, except any that an order of spins or orbitals brings, so the crystal may be unstable against one.", "The hull is built from a list of measured and predicted phases of these elements, in the same method. Most of those were relaxed by a learned potential and then loosely by DFT, which in a few left the potential's cell as it was.", "A label such as Rb1 counts that element's sites, in the structure's order.", "The formation energy is relative to bcc Rb, trigonal Se and F₂ molecules.", "Our list of phases has no other structure of this formula, so none was compared.", "The gap of a halide in r²SCAN is typically 25 to 35% too narrow, by our tests."], "values": {"formation_energy_eV_per_atom": -2.468, "energy_above_hull_meV_per_atom": 14, "cohesive_energy_eV_per_atom": 3.46, "band_gap_eV": 4.73, "gap_is_direct": false, "least_direct_gap_eV": 4.86, "density_g_per_cm3": 3.89, "volume_Å3_per_atom": 18.17, "magnetic_order": "none", "dimensions_of_bonding": 3, "is_polar": false, "nearest_neighbours_Å": {"Se–F": 1.94, "Rb–F": 2.77}, "neighbours": {"Rb1": "6 F (2 at 3.01 and 4 at 3.03 Å) [RbF₆ octahedron; 8 more F at 3.56 Å]", "Rb2": "10 F at 2.77 to 3.02 Å", "Se": "6 F at 1.94 Å [SeF₆ octahedron, angles 87 to 93°]", "F1": "6 Rb (4 at 2.97 and 2 at 3.01 Å)", "F2": "1 Se at 1.94 Å and 4 Rb (2 at 3.02 and 2 at 3.03 Å)", "F3": "1 Se at 1.94 Å and 3 Rb (1 at 2.77 and 2 at 3.01 Å)"}, "lowest_mixture_of_other_formulas": [{"formula": "Rb2SeF6", "space_group": "P6_3mc", "share_of_atoms": 0.818, "formation_energy_eV_per_atom": -2.395, "structure_is_by_analogy": true}, {"formula": "RbF", "space_group": "Fm-3m", "share_of_atoms": 0.182, "formation_energy_eV_per_atom": -2.87, "structure_is_from": "the Materials Project"}], "energy_above_that_mixture_meV_per_atom": 14}, "structure": {"cell": {"a": 8.152, "c": 6.015}, "sites": [["Rb", "2a", 0, 0, 0], ["Rb", "4h", 0.1884, 0.6884, 0.5], ["Se", "2d", 0, 0.5, 0], ["F", "2b", 0, 0, 0.5], ["F", "4g", 0.1684, 0.6684, 0], ["F", "8k", 0.3843, 0.8843, 0.2345]], "relaxed_in": "r²SCAN", "before_relaxation": {"source": "a calculated one from the Alexandria database", "space_group": "P4/mbm", "cell": {"a": 8.346, "c": 6.115}, "sites": [["Rb", "2a", 0, 0, 0], ["Rb", "4h", 0.1908, 0.6908, 0.5], ["Se", "2d", 0, 0.5, 0], ["F", "2b", 0, 0, 0.5], ["F", "4g", 0.1665, 0.6665, 0], ["F", "8k", 0.3855, 0.8855, 0.2337]]}}, "notes_on_the_results": {"notes": ["The relaxed crystal is itself among the listed phases, one from Alexandria.", "No moments survive from a start with parallel spins.", "The band gap is indirect, from Z to M. The least direct gap lies at M."]}, "run_times": {"relaxation_and_ground_state": ["The learned potential PET-MAD, first guess at the structure, which DFT may not use (22 atoms): 11 s on 4 vCPUs (Intel Xeon).", "r²SCAN single point, 2 runs (22 atoms): 18 s (96 k-points) and 35 s (24 k-points, spin-polarised) on 4 vCPUs (Intel Xeon).", "r²SCAN relaxation (22 atoms, 24 k-points, 5 steps): 18 s on 4 vCPUs (Intel Xeon).", "r²SCAN single point with band energies, 2 runs (22 atoms, 24 k-points): 4 s (bands at 32 k-points) and 14 s (bands at 59 k-points) on 16 vCPUs.", "r²SCAN single point with band energies (22 atoms, 24 k-points, bands at 12 k-points): 13 s on 4 vCPUs (Intel Xeon).", "Together these used 11 vCPU-minutes."]}}